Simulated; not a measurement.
{"formula": "Ca2GaRhO5", "space_group": "Cmc2_1", "property": "spin–orbit splittings at the band edges", "method": {"name": "r²SCAN with spin–orbit coupling", "program": "dft", "known_error": "In our tests on 11 semiconductors with no atom heavier than tellurium, r²SCAN's split-off energies were typically 5% under the measured ones (in Carrier and Wei, arXiv:cond-mat/0403409), while its gaps are usually too narrow, and its spin splittings have had only one test against measurement (Sakano et al., arXiv:1205.3005)."}, "notes": ["The bands, and so the gap, were made self-consistent with spin–orbit coupling, with no atom moved.", "Coordinates of k are in the reciprocal axes of the conventional cell.", "The remaining notes are on the crystal's structure and ground state.", "In our tests on compounds of Rh, Ir, Pd, Pt or Au with oxygen or a halogen, the gap in r²SCAN was typically 30 to 50% narrower than HSE06's, which may itself be too wide."], "caution": "Some of these results are doubtful; see the notes after them.", "values": {"r²SCAN_gap_without_the_coupling_eV": 1.86, "r²SCAN_gap_with_the_coupling_eV": 1.86, "valence_top_at": "near k = (0.03, 0, 0)", "conduction_bottom_at": "Γ", "valence_spin_splitting_meV": 11, "valence_spin_splitting_coefficient_α_eV_Å": 0.1, "conduction_spin_splitting_meV": 0, "conduction_spin_splitting_coefficient_α_eV_Å": "under 0.05"}, "structure": {"cell": {"a": 3.219, "b": 12.875, "c": 10.188}, "sites": [["Ca", "4a", 0, 0.0976, 0], ["Ca", "4a", 0, 0.1455, 0.3691], ["Ga", "4a", 0, 0.466, 0.2206], ["Rh", "4a", 0, 0.2193, 0.642], ["O", "4a", 0, 0.0616, 0.6294], ["O", "4a", 0, 0.2726, 0.011], ["O", "4a", 0, 0.3085, 0.2651], ["O", "4a", 0, 0.3823, 0.6697], ["O", "4a", 0, 0.4961, 0.8931]], "relaxed_in": "r²SCAN", "starting_structure": "a calculated one from the Alexandria database"}, "ground_state": {"method": "r²SCAN", "program": "dft", "energy_above_hull_meV_per_atom": 28, "magnetic_order": "none"}, "notes_on_the_results": {"notes": ["r²SCAN's gap with the coupling, 1.86 eV, is well under HSE06's with spin–orbit coupling, 3.32, which can make the spin splittings many times too large.", "Without the coupling, neither edge is a threefold level that lies clear of the other bands, so no split-off energy is given.", "Spins at the valence edge: the band's two branches lie 11 meV apart. The edge lies 0.054 Å⁻¹ from Γ, where time reversal makes them meet, and 3.0 meV higher than the band there. Near Γ they part by 2αk, with a linear coefficient α of 0.10 eV Å along [1 0 0], 0.07 along [0 1 0], and next to nothing at right angles to both. The spins circle round the point at right angles to k, in Rashba's pattern. Their component along any one axis makes up at most 69% of their squared length, with each direction of k weighted by its splitting squared. Rashba's pattern makes up 96% of the spins' squared length, with the same weights.", "Spins at the conduction edge: the band's two branches lie within 1 meV of each other. Near Γ they have no splitting that is linear in k, or one with a coefficient under 0.05 eV Å. The fit gives about 0.027, which is too small to be resolved here."]}, "run_times": {"this_property": ["r²SCAN+SOC single point with band energies (18 atoms, 81 k-points, with a search for the band edges over many further k-points): 72 s on 16 vCPUs (AMD EPYC)."]}}